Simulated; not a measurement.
{"formula": "Sr3CaHf4O12", "space_group": "Pm", "property": "Seebeck coefficient against doping and temperature", "of": {"carriers": "electrons"}, "method": {"name": "Boltzmann equation at a constant relaxation time, on HSE06's bands with spin–orbit coupling, as our own script fitted them to its levels and r²SCAN's", "program": "The DFT code and BoltzTraP2 26.3.1", "known_error": "In our only tests with gaps over 1 eV in r²SCAN, on three oxides and TiCoSb, whose gaps reach 2.2 eV, it fell short of all 14 measured coefficients, typically by a third. Our checks add no k-points between the lines that a note describes, so a value can occasionally be off by several times what they show, above all where many bands cross near an edge, as in a supercell."}, "notes": ["Each mass is that of one parabolic band with as many electrons and the same conductivity or Seebeck coefficient.", "The values without an axis are for grains of all orientations side by side. In so low a symmetry the axes are the conductivity's principal ones, which are found anew at each doping and temperature.", "While one sign of carrier conducts, the coefficient depends on how the relaxation time changes with energy, and not on its length. The second set of values has scattering in proportion to the density of states, which in doped crystals missed measurements by more, nearly always falling short, and sometimes had the wrong sign.", "Doping only moves the Fermi level in the static crystal's bands, which is crude at 10²¹ per cm³. Phonon drag and polarons are left out, and whether the crystal can be so doped or so heated isn't calculated.", "The remaining notes are on the crystal's structure and ground state.", "The gap in r²SCAN is typically 20 to 30% too narrow, by our tests."], "caution": "Some of these results are doubtful; see the notes after them.", "structure": {"cell": {"a": 5.718, "b": 8.121, "c": 5.782, "beta": 90.16}, "sites": [["Sr", "1a", 0, 0, 0], ["Sr", "1a", 0.4846, 0, 0.507], ["Sr", "1b", 0.4981, 0.5, 0.4436], ["Ca", "1b", 0.9856, 0.5, 0.9306], ["Hf", "2c", 0.4928, 0.2525, 0.9738], ["Hf", "2c", 0.9938, 0.2519, 0.4712], ["O", "1a", 0.5635, 0, 0.9655], ["O", "1a", 0.9202, 0, 0.4485], ["O", "1b", 0.0655, 0.5, 0.5124], ["O", "1b", 0.3994, 0.5, 0.9856], ["O", "2c", 0.2092, 0.2093, 0.757], ["O", "2c", 0.2846, 0.2158, 0.2631], ["O", "2c", 0.7085, 0.2872, 0.6882], ["O", "2c", 0.7877, 0.3009, 0.1794]], "relaxed_in": "r²SCAN", "starting_structure": "a calculated one from the Materials Project"}, "values": {"net_doping_per_cm3": [1e+18, 1e+19, 1e+20, 1e+21], "seebeck_coefficient_microvolt_per_K": {"300 K": [-464, -271, -115, -47], "600 K": [-584, -388, -210, -91], "900 K": [-663, -466, -278, -128]}, "seebeck_coefficient_with_scattering_by_density_of_states_microvolt_per_K": {"300 K": [-406, -214, -54, -14], "600 K": [-499, -303, -125, -37], "900 K": [-564, -367, -182, -61]}, "seebeck_coefficient_by_axis_microvolt_per_K": {"best conducting": {"300 K": [-463, -269, -108, -48], "600 K": [-576, -380, -202, -93], "900 K": [-656, -459, -272, -129]}, "second": {"300 K": [-463, -270, -114, -40], "600 K": [-579, -383, -204, -79], "900 K": [-651, -454, -265, -113]}, "third": {"300 K": [-470, -278, -140, -56], "600 K": [-619, -423, -246, -107], "900 K": [-702, -504, -313, -148]}}, "conductivity_over_relaxation_time_1e18_per_ohm_m_s": {"300 K": [0.04, 0.4, 3.8, 34], "600 K": [0.038, 0.38, 3.6, 33], "900 K": [0.036, 0.36, 3.5, 32]}, "conductivity_over_relaxation_time_by_axis_1e18_per_ohm_m_s": {"best conducting": {"300 K": [0.054, 0.54, 5.0, 40], "600 K": [0.049, 0.48, 4.6, 39], "900 K": [0.044, 0.44, 4.3, 38]}, "second": {"300 K": [0.05, 0.5, 4.7, 38], "600 K": [0.046, 0.46, 4.4, 36], "900 K": [0.042, 0.42, 4.0, 34]}, "third": {"300 K": [0.017, 0.17, 1.7, 25], "600 K": [0.018, 0.19, 2.0, 25], "900 K": [0.021, 0.21, 2.2, 25]}}, "fermi_level_above_the_conduction_band_bottom_eV": {"300 K": [-0.07, -0.01, 0.09, 0.31], "600 K": [-0.21, -0.09, 0.05, 0.29], "900 K": [-0.37, -0.19, 0.0, 0.27]}, "conductivity_mass_in_electron_masses": {"300 K": [0.7, 0.7, 0.74, 0.83], "600 K": [0.75, 0.75, 0.77, 0.84], "900 K": [0.79, 0.79, 0.81, 0.87]}, "seebeck_mass_in_electron_masses": {"300 K": [0.79, 0.8, 0.92, 1.6], "600 K": [1.0, 1.0, 1.1, 1.6], "900 K": [1.2, 1.2, 1.3, 1.6]}, "highest_power_factor_over_relaxation_time_1e10_W_per_m_K2_s": {"300 K": null, "600 K": 28, "900 K": 53}, "doping_at_that_power_factor_per_cm3": {"300 K": null, "600 K": 1e+21, "900 K": 1e+21}, "seebeck_coefficient_at_that_power_factor_microvolt_per_K": {"300 K": null, "600 K": -91, "900 K": -128}, "with_a_coefficient_of_at_least_100_microvolt_per_K": {"highest_power_factor_over_relaxation_time_1e10_W_per_m_K2_s": {"300 K": 5.5, "600 K": 27}, "doping_at_that_power_factor_per_cm3": {"300 K": 1e+20, "600 K": 8e+20}, "seebeck_coefficient_at_that_power_factor_microvolt_per_K": {"300 K": -100, "600 K": -101}}, "gap_of_these_bands_eV": 5.81}, "ground_state": {"method": "r²SCAN", "program": "dft", "energy_above_hull_meV_per_atom": 8, "magnetic_order": "none"}, "notes_on_the_results": {"notes": ["The bands are r²SCAN's, corrected by a fit to HSE06's own levels at 39 k-points. Near the edges the fit misses a point that is left out of it by about 5 meV, on average.", "The bands have a gap of 5.81 eV, against a gap of 4.73 eV in r²SCAN with spin–orbit coupling.", "Within 0.3 eV of their bottom, the conduction bands have minima at Γ (one valley) and at Γ (one valley, 0.11 eV higher).", "The sums count the calculated bands' states within 1.2 eV of the band edges, with BoltzTraP2's limit on the Fermi function's argument (fd._FD_XMAX) set to 60. For the second set, our script finds the mean squared velocity at each energy in bins of 0.005 meV, on up to eight randomly shifted k-meshes.", "BoltzTraP2 interpolated the bands from 805 k-points that symmetry leaves distinct, and misses further points near the edges by about 1 meV. The crystal's lattice planes lie up to 8.1 Å apart, so each k-point near a band edge was put on a line of 12 across the zone, at right angles to those planes. As a check, the sums were repeated with lines of half as many, and with a Fourier series that is smoother from one line to the next, each time with other random shifts. That changes the given tables of Seebeck coefficients and conductivities by 2% or less, with a coefficient's size taken as at least 86 μV/K and at most 500. Any that it changes by over 5%, or doesn't give, is null, as is an axis's coefficient wherever its conductivity is. So is any mass or power factor that rests on one, or itself changes by over 10%, or whose best doping isn't settled.", "The highest power factor is sought among the dopings of 10¹⁷ to 10²¹ per cm³ that give the coefficient the carriers' own sign, and leave the Fermi level within 0.5 eV of the gap. At 600 and 900 K it is still rising at one of those limits. At 600 K its coefficient is under 100 μV/K in size, so the carriers' own conduction of heat would leave a poor thermoelectric."]}, "run_times": {"this_property": ["r²SCAN+SOC single point with band energies, 7 runs (20 atoms, 36 k-points): from 40 s (bands at 9 k-points) to 2.6 min (bands at 72 k-points) on 16 vCPUs (Intel Xeon), summing to 10 min.", "Gaussian-process model of a hybrid's correction to the bands, 3 runs: 1 to 3 s each on 4 vCPUs (AMD EPYC), summing to 6 s.", "HSE06+SOC single point with band energies, 4 runs (20 atoms, 16 k-points, light settings): from 3.3 min (bands at 6 k-points) to 3.9 min (bands at 9 k-points) on 32 vCPUs (Intel Xeon), summing to 14 min.", "r²SCAN+SOC single point with band energies, 8 runs (20 atoms, 36 k-points): from 1.9 min to 4.2 min (both of those: bands at 73 k-points) on 16 vCPUs (Intel Xeon), summing to 22 min.", "BoltzTraP2, band interpolation and Boltzmann transport, 3 runs (20 atoms, 42 bands): from 92 s (805 irreducible k-points) to 1.7 min (519 irreducible k-points) on 4 vCPUs (Intel Xeon), summing to 4.8 min.", "BoltzTraP2, band interpolation and search for valleys (20 atoms, 42 bands, 229 irreducible k-points): 5 s on 4 vCPUs (Intel Xeon).", "Together these used 17 vCPU-hours."]}}